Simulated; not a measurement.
{"formula": "SiC", "space_group": "P3m1", "property": "point defect", "of": {"defect": "interstitial H"}, "method": {"name": "HSE06 supercell at one k-point, with the atoms held where r²SCAN left them after a search in PBEsol, and corrected for its size", "program": "VASP 6.6.1, with our DFT code for the band gap and the permittivities, and pydefect 0.10.1 for the correction", "known_error": "Hydrogen's levels were 0.09 eV from measured ones on average in eight semiconductors."}, "notes": ["Charges from +1 to −1 were calculated, in a supercell of 120 atoms whose images lie 10.7 Å apart. There, at one mean-value k-point, away from Γ, VASP relaxed twelve defect structures with PBEsol, and then, with r²SCAN, the best at each charge that the defect held. A relaxation stops, often at its first step in the second functional, once it is predicted to gain under 4 meV more in the first or 8 meV in the second, and that gain is counted. One that runs out of steps may have up to 50 meV left. The size correction (after Kumagai and Oba) uses a static permittivity of 9.8 to 10.2 by axis.", "Only its likeliest places were calculated, so a lower one may have been missed. Only the nearest neighbours are listed, so longer bonds may be left out.", "The remaining notes are on the crystal's structure and ground state.", "The gap in r²SCAN is typically 20 to 30% too narrow, by our tests."], "caution": "Some of these results are doubtful; see the notes after them.", "structure": {"cell": {"a": 3.078, "c": 12.593}, "sites": [["Si", "1a", 0, 0, 0], ["Si", "1a", 0, 0, 0.4005], ["Si", "1b", "1/3", "2/3", 0.2001], ["Si", "1b", "1/3", "2/3", 0.6005], ["Si", "1c", "2/3", "1/3", 0.8003], ["C", "1a", 0, 0, 0.15], ["C", "1a", 0, 0, 0.5509], ["C", "1b", "1/3", "2/3", 0.3505], ["C", "1b", "1/3", "2/3", 0.7505], ["C", "1c", "2/3", "1/3", 0.9503]], "relaxed_in": "r²SCAN", "starting_structure": "a calculated one from the Materials Project"}, "values": {"host_band_gap_eV": 2.63, "stable_charges": [1, -1], "transition_levels": [{"charges": "+1/-1", "above_valence_band_eV": 1.74, "below_conduction_band_eV": 0.89}]}, "ground_state": {"method": "r²SCAN", "program": "our DFT code", "energy_above_hull_meV_per_atom": 0, "magnetic_order": "none"}, "notes_on_the_results": {"notes": ["VASP then ran HSE06 on three of the defect's structures and on the perfect cell, with the atoms held. Those are the states that were stable in r²SCAN or might become so, and the hybrid hasn't tested any other charge. The valence-band top is the perfect cell's highest level, moved by r²SCAN's step from its k-point to the true top, and the gap of 2.6 eV is HSE06's by our DFT code.", "As the Fermi level rises through the gap, the defect's charge goes from +1 to −1. (+1/−1) lies 1.74 eV above the valence-band top and 0.89 eV below the conduction-band bottom. It takes more than one electron at once (negative U), and there the charge 0 lies 0.69 eV higher.", "Counting from the valence-band top, the study from r²SCAN's energies, in the same gap, has (+1/−1) at 1.78 eV.", "At a charge of +1, it has 1 C at 1.11 Å. At a charge of −1, it has 4 Si at 1.82 Å.", "HSE06 often makes so wide a gap too narrow, by a few tenths of an eV or, in the widest, by over 2 eV, so levels may lie further from one edge or both than is given, and one just inside the true gap may be missed.", "Another form of this crystal is 1 meV per atom lower, so this one may be unstable to a distortion that this supercell can't hold.", "The remaining notes are on the crystal's structure and ground state.", "Another structure of this formula is level with the crystal within the error of its estimate. The estimate rests on a stored DFT result in VASP's r²SCAN, shifted by a fit to the scale of our DFT code's r²SCAN. Only the shift depends on a structure that a learned potential relaxed."]}, "run_times": {"this_property": ["Our DFT code, r²SCAN single point (10 atoms, 144 k-points): 7 s on 4 vCPUs (AMD EPYC).", "Our DFT code, HSE06 single point with band energies (10 atoms, 144 k-points, bands at 1 k-point): 27 s on 16 vCPUs (AMD EPYC).", "Our DFT code, r²SCAN single point with band energies (10 atoms, 225 k-points, bands at 4 k-points): 5 s on 4 vCPUs (AMD EPYC).", "Our DFT code, r²SCAN DFPT Γ-point phonons, permittivity and Born charges with their ground state (10 atoms, 144 k-points, further k-points of its own for the field's response): 15 s on 16 vCPUs (AMD EPYC).", "pydefect, finite-size charge corrections, 14 runs: 2 to 3 s each on 4 vCPUs (AMD EPYC), summing to 38 s.", "Its runs, timed or not, include those on the perfect crystal, and the semilocal search for the defect's structures."]}}